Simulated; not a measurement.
{"formula": "Tl3U2NpS6", "space_group": "C2/m", "property": "electric field gradients and quadrupole couplings", "method": {"name": "r²SCAN+rVV10", "program": "dft", "known_error": "In our tests on 74 crystals, none a known magnet or with a U, 83 quadrupole couplings lay typically 10% from the measured ones, but small ones can be far off, and in four salts with nearly degenerate d orbitals Fe's Mössbauer splittings were mostly 1.6 to 3 times too large."}, "notes": ["The gradients are for atoms at rest. Vzz is the tensor's principal value of largest size. A coupling is the size of eQVzz/h, for the isotope's tabulated quadrupole moment Q (Stone, IAEA, INDC(NDS)-0833, 2021). A site's number counts its element's sites in the structure's order.", "Spin–orbit coupling is left out, which can move the gradients at and beside Tl, U and Np. In our tests it moved some heavy elements' by next to nothing, and Bi's in Bi₂Se₃ by over half.", "We haven't compared a gradient at Tl1 and Tl2 with measurement, so the known error doesn't cover it.", "The gradients are those of the magnetic state, whose order, uneven filling of the orbitals or slight distortion can give a site a gradient or an asymmetry that the structure's symmetry forbids. Where it makes a site's atoms differ, the largest is given. An NQR line leaves out the hyperfine field of that order, which would split it.", "The remaining notes are on the crystal's structure and ground state.", "A partly filled 5f shell has several states in r²SCAN, and a calculation can end in one that is up to 0.1 eV per atom above the lowest, with another gap and another ranking of the magnetic orders.", "The ground state's moments on uranium and neptunium are the spins alone, without the orbital moments that spin–orbit coupling brings. The real moments on uranium and neptunium, and their order, may be quite different, or they may vanish.", "r²SCAN puts the filled 5f levels of uranium and neptunium too high and the empty ones too low, so the real gap may be much wider than r²SCAN's.", "With spin–orbit coupling a gap in r²SCAN+rVV10 is usually too narrow, so it needn't be nearer the real one than the gap without.", "r²SCAN+rVV10 can choose the wrong magnetic order, or give one to a crystal that really has none."], "structure": {"cell": {"a": 7.066, "b": 12.224, "c": 7.856, "beta": 107.48}, "sites": [["Tl", "2a", 0, 0, 0], ["Tl", "4g", 0, 0.3342, 0], ["U", "4h", 0, 0.1673, 0.5], ["Np", "2d", 0, 0.5, 0.5], ["S", "4i", 0.2333, 0, 0.7029], ["S", "8j", 0.236, 0.3324, 0.7056]], "relaxed_in": "r²SCAN+rVV10", "starting_structure": "a calculated one from the Alexandria database"}, "values": {"sites": {"Tl1": {"Vzz_1e21_V_per_m2": -4.18, "asymmetry": 0.55}, "Tl2": {"Vzz_1e21_V_per_m2": -4.29, "asymmetry": 0.14}, "U": {"Vzz_1e21_V_per_m2": null}, "Np": {"Vzz_1e21_V_per_m2": null}, "S1": {"Vzz_1e21_V_per_m2": 1.12, "asymmetry": 0.07, "Vzz_axis": "at 59° to its shortest bond (to U)", "isotope": "33S", "quadrupole_coupling_size_MHz": 1.88, "highest_NQR_line_MHz": 0.94}, "S2": {"Vzz_1e21_V_per_m2": 1.33, "asymmetry": 0.28, "Vzz_axis": "at 58° to its shortest bond (to U)", "isotope": "33S", "quadrupole_coupling_size_MHz": 2.23, "highest_NQR_line_MHz": 1.13}}}, "ground_state": {"method": "r²SCAN+rVV10", "program": "dft", "energy_above_hull_meV_per_atom": 50, "magnetic_order": "antiferromagnetic"}, "notes_on_the_results": {"notes": ["In 10²¹ V/m², Vzz comes out as +8.87 (asymmetry 0.09) at U and +12.7 (asymmetry 0.01) at Np. That isn't given as a value, since the f shell may be partly filled, and this calculation can't be relied on for which of its orbitals are filled.", "By Löwdin's projections, S1's p orbital along the axis of Vzz holds 1.51 electrons, and the two across it 1.54 each on average; S2's p orbital along the axis of Vzz holds 1.51 electrons, and the two across it 1.54 each on average. These counts move charge from anions to cations, so they compare only between sites with like neighbours, and to about 0.03 electron. In our tests an imbalance of under 0.2 electron followed the gradient poorly."]}, "run_times": {"this_property": ["r²SCAN+rVV10 single point with electric field gradients (24 atoms, 96 k-points, spin-polarised): 4.0 min on 16 vCPUs (AMD EPYC).", "r²SCAN+rVV10 single point (24 atoms, 96 k-points, spin-polarised): 8.8 min on 16 vCPUs (Intel Xeon).", "Together these used 3.4 vCPU-hours."]}}